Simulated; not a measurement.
{"material": "A free film of α (corundum, R-3c) Ga2O3 with (01-12) faces, 10 layers of cations thick, at its crystal's own lattice, bare", "series": ["A free film of a compound in the phase α (corundum, R-3c) with (01-12) faces, 10 layers of cations thick, at its crystal's own lattice, bare. What changes is the compound.", "A free film of α (corundum, R-3c) Ga2O3 with (01-12) faces, at its crystal's own lattice, bare. What changes is the thickness."], "method": "Plane-wave PAW DFT in VASP 6.6.1, with static nuclei and a 600 eV cutoff, on a neutral periodic film of Ga20O30 with 14 Å of vacuum and a dipole correction. It was cut from the crystal's r²SCAN+rVV10 structure (indexed on a cell of 4.991, 4.991 and 13.437 Å at 90.0°, 90.0° and 120.0°), with a face of 4.991 × 5.326 Å at 90.0°. Energies are on a 2×3 k-mesh that is shifted off Γ. Levels are on a 4×4 one with Γ, which can miss a band's edge, and so are HSE06's energies, as differences from r²SCAN+rVV10's. One-shot HSE06 is HSE06's energy and levels on r²SCAN+rVV10's orbitals, without self-consistency. There is no vibrational energy, substrate or electrode. The learned potential PET-MAD, with an electrostatic term of ours, relaxed 314 arrangements of a face on 2 cuts of the crystal, with the inside held, and then 15 whole films. It also relaxed 1 start made from the forms that like films take at another thickness or strain, in a smaller cell or in a like compound. With steps from PET-MAD, r²SCAN+rVV10 relaxed 1 structure. No larger cell was searched, and no other phase unless this film or a like one fell into it. Every atom was free, with no symmetry. The other functionals' values are single points on that structure and on its crystal's. By our own marks, a film keeps its phase if at most a twentieth of its middle layers' bonds break, as few are new, and as vectors they lie within 0.35 Å of the crystal's on average. A bond that moves by over 1.2 Å counts as broken.", "known_errors": ["r²SCAN+rVV10's bare surface energies, as means over Wulff shapes, against 17 measured on oxides, nearly all by calorimetry on powders: 28% off on average (our mark is 25%), and 7 are too large in size; the changes between them are 79% off (mark 50%), and 37 of 49 go the right way. This missed our marks. The measurements disagree too: monoclinic ZrO2 has 3.45 J/m² by its heat of solution (Radha et al., 2009), and 1.93 by that of adsorbing water (Drazin and Castro, 2015).", "r²SCAN+rVV10's shifts of the outer atoms, against 18 from diffraction on TiO2, Al2O3, MgO and ZnO: 64% off on average (our mark is 40%), and 12 are too large in size; 16 of 18 have the right sign. This missed our marks.", "The crystals' ionisation energies in HSE06, one-shot or self-consistent, against 9 from photoemission on oxides and GaN: 7% off on average (our mark is 10%), and 3 are too large in size; the changes between them are 71% off (mark 50%), and 24 of 27 go the right way. This missed our marks.", "A search with twice the effort, from another seed, found a lower form, by over 0.02 J/m², in 0 of 40 bare films that keep their phase. The largest gain was 0.00 J/m², or 0% of their mean surface energy.", "The records give the forms so found, but a film with no such start may have missed as much.", "In PBEsol, Quantum ESPRESSO's energies for each area differ from VASP's by 1.1% on average, in 82 of our bare films.", "On average over the 11 of our bare Ga2O3 films that had both, one-shot HSE06 differs from self-consistent HSE06 by 0.3% in the energy for each area, +0.09 eV (+1.2%) in the ionisation energy and +0.02 eV (+0.5%) in the gap."], "thickness_at_the_crystal's_density_nm": 1.82, "r²SCAN+rVV10_phase": "Of the 72 bonds that its middle has as cut, it has broken 0, and it has made 0 new. As vectors they lie 0.02 Å from the crystal's. The coordination there is 5.7. So it keeps its phase.", "energies": {"about": "The film's energy over that of its crystal, for the area of its two faces, so it's their mean.", "surface_energy_J_per_m2": {"r²SCAN+rVV10": 1.783, "r²SCAN": 1.537, "PBEsol": 1.394, "LDA": 1.598, "one-shot HSE06": 1.393, "spread_as_percent_of_the_main_value": 22}, "the_compound's_usual_phase": "β (C2/m)", "the_film's_energy_over_that_phase's_crystal_meV_per_cation": {"r²SCAN+rVV10": 294.5, "r²SCAN": 283.5, "PBEsol": 255.9, "LDA": 258.9, "one-shot HSE06": 303.6}, "its_own_crystal's_part_of_that_meV_per_cation": {"r²SCAN+rVV10": -1.3, "r²SCAN": 28.6, "PBEsol": 24.7, "LDA": -6.1, "one-shot HSE06": 72.4}}, "r²SCAN+rVV10_stress": {"about": "The film's stress beyond its crystal's, as the mean of its two faces. It's positive where a face would shrink, and x is along the cell's first axis.", "surface_stress_N_per_m": {"xx": -0.39, "yy": 1.33, "xy": 0.0}}, "levels_eV": {"the_top's_vacuum_over_the_bottom's": {"r²SCAN+rVV10": 0.0, "r²SCAN": 0.0, "PBEsol": 0.0, "LDA": 0.0}, "about_the_edges": "Against the vacuum beside each face. The film's own edges are its last filled and first empty levels, wherever in the film they lie. The crystal's edges are those of the bulk, placed by the mean potential at the middle layers' cations, so they leave out surface states and confinement.", "the_film's_own_edges": {"r²SCAN+rVV10": {"top": {"ionisation_energy": 6.96, "electron_affinity": 4.01}, "bottom": {"ionisation_energy": 6.96, "electron_affinity": 4.01}, "gap": 2.96}, "one-shot HSE06": {"top": {"ionisation_energy": 7.79, "electron_affinity": 3.72}, "bottom": {"ionisation_energy": 7.78, "electron_affinity": 3.71}, "gap": 4.07}}, "the_crystal's_edges": {"r²SCAN+rVV10": {"top": {"ionisation_energy": 7.33, "electron_affinity": 3.83}, "bottom": {"ionisation_energy": 7.33, "electron_affinity": 3.83}, "gap": 3.5}, "one-shot HSE06": {"top": {"ionisation_energy": 8.11, "electron_affinity": 3.53}, "bottom": {"ionisation_energy": 8.11, "electron_affinity": 3.53}, "gap": 4.58}}}, "r²SCAN+rVV10_structure": {"about": "Coordinations are Hoppe's effective ones, with their weighted bond lengths. An anion's charge is Bader's, with its hydrogens'. A face's anions are those down to 1.2 Å under its outer layer of cations.", "space_group_within_0.05_A": "P2/c", "its_cut_leaves_two_like_faces": true, "the_crystal": {"coordination": 5.7, "bond_A": 1.984, "bader_charge_e": 1.98, "anions": ["6 O on 4 cations at 2.00 Å, -1.32 e"]}, "layers_of_cations_from_the_top": {"coordination": [4.7, 5.7, 5.7, 5.7, 5.8, 5.8, 5.7, 5.7, 5.7, 4.7], "bond_A": [1.941, 1.994, 1.976, 1.983, 1.985, 1.985, 1.983, 1.976, 1.994, 1.941], "bader_charge_e": [1.92, 1.96, 1.98, 1.98, 1.98, 1.98, 1.98, 1.98, 1.96, 1.92]}, "spacings_between_them_A": [1.378, 2.167, 1.513, 2.103, 1.529, 2.103, 1.513, 2.167, 1.378], "their_changes_from_the_crystal's_percent": [-10.1, 3.1, -1.3, 0.0, -0.2, 0.0, -1.3, 3.1, -10.0], "each_face's_anions_and_any_foreign_ones_inside": {"top": ["2 O on 3 cations at 1.94 Å, -1.26 e", "2 O on 4 cations at 2.02 Å, -1.29 e"], "bottom": ["2 O on 3 cations at 1.94 Å, -1.26 e", "2 O on 4 cations at 2.02 Å, -1.29 e"]}, "cell_A": [[4.991, 0.0, 0.0], [0.0, 5.326, 0.0], [0.0, 0.0, 30.7]], "fractional_positions": {"O": "0.8525 0.0965 0.7716; 0.6513 0.5965 0.7716; 0.3075 0.9854 0.7398; 0.1964 0.4854 0.7398; 0.6578 0.3445 0.6990; 0.8466 0.8445 0.6989; 0.1554 0.1768 0.6551; 0.3498 0.6768 0.6551; 0.8055 0.5445 0.6176; 0.7002 0.0446 0.6176; 0.1561 0.9116 0.5825; 0.3499 0.4116 0.5825; 0.6546 0.7379 0.5358; 0.8517 0.2379 0.5358; 0.3065 0.1049 0.5000; 0.1998 0.6049 0.5000; 0.6546 0.4720 0.4642; 0.8518 0.9720 0.4642; 0.3500 0.7985 0.4175; 0.1561 0.2985 0.4175; 0.7003 0.1656 0.3824; 0.8055 0.6656 0.3824; 0.3499 0.5333 0.3449; 0.1555 0.0333 0.3449; 0.8467 0.3655 0.3011; 0.6579 0.8655 0.3010; 0.1966 0.7247 0.2602; 0.3077 0.2246 0.2602; 0.6515 0.6134 0.2284; 0.8526 0.1133 0.2284", "Ga": "0.5339 0.2629 0.7582; 0.9699 0.7628 0.7582; 0.4952 0.7053 0.7133; 0.0088 0.2052 0.7133; 0.0033 0.8200 0.6427; 0.5021 0.3199 0.6427; 0.5042 0.7676 0.5934; 0.0019 0.2676 0.5934; 0.5034 0.3814 0.5249; 0.0031 0.8814 0.5249; 0.5034 0.8284 0.4751; 0.0032 0.3284 0.4751; 0.5043 0.4425 0.4066; 0.0020 0.9425 0.4066; 0.5022 0.8903 0.3573; 0.0034 0.3903 0.3573; 0.0089 0.0049 0.2867; 0.4954 0.5048 0.2867; 0.5339 0.9470 0.2418; 0.9701 0.4470 0.2418"}}, "run_times": ["a crystal's r²SCAN+rVV10 relaxation in VASP, with steps from PET-MAD, 2 runs (10 atoms): 616 to 629 s each on 16 vCPUs (AMD EPYC).", "a search of the faces with the learned potential PET-MAD, 3 runs (50 atoms): 105 to 152 s each on 16 vCPUs (AMD EPYC, Intel Xeon).", "a film's r²SCAN+rVV10 relaxation in VASP, with steps from PET-MAD (50 atoms): 1,002 s on 16 vCPUs (AMD EPYC).", "relaxations with the learned potential PET-MAD, 2 runs (50 atoms): 18 to 24 s each on 8 vCPUs (AMD EPYC).", "a film's single points in VASP, in r²SCAN+rVV10, r²SCAN, PBEsol and the LDA, with Bader's charges by critic2 (50 atoms): 1,309 s on 16 vCPUs (AMD EPYC).", "a film's one-shot HSE06 single point in VASP, after one in r²SCAN+rVV10 (50 atoms): 1,723 s on 32 vCPUs (AMD EPYC).", "a crystal's single points in VASP, in r²SCAN+rVV10, r²SCAN, PBEsol and the LDA, with Bader's charges by critic2 (10 atoms): 284 s on 8 vCPUs (AMD EPYC).", "a crystal's one-shot HSE06 single point in VASP, after one in r²SCAN+rVV10, 3 runs (10 atoms): 357 to 472 s each on 16 vCPUs (AMD EPYC, Intel Xeon).", "a crystal's single points in VASP, in r²SCAN+rVV10, r²SCAN, PBEsol and the LDA, with Bader's charges by critic2, 2 runs (10 atoms): 281 to 400 s each on 16 vCPUs (AMD EPYC, Intel Xeon)."]}